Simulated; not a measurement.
{"formula": "LaClF2", "space_group": "Cmcm", "property": "band gap", "method": {"name": "HSE06, without phonons or spin–orbit coupling, but for the values that name the coupling", "program": "dft"}, "notes": ["HSE06's band edges were sought on its k-mesh, at points where the ground state's bands lie at or near their edges, and where its own levels pointed to a narrower gap. So a place that symmetry doesn't fix is usually taken from those bands, and is only rough.", "Coordinates of k are in the reciprocal axes of the conventional cell."], "values": {"band_gap_eV": 6.74, "gap_type": "indirect", "valence_top_at": "near k = (0.34, 0, 0)", "conduction_bottom_at": "zone-boundary point k = (0, 1, 0)", "least_direct_gap_eV": 6.84, "least_direct_gap_at": "zone-boundary point k = (0, 1, 0)", "band_gap_with_spin_orbit_eV": 6.69}, "structure": {"cell": {"a": 4.023, "b": 10.323, "c": 7.182}, "sites": [["La", "4c", 0, 0.2312, 0.25], ["Cl", "4c", 0, 0.9483, 0.25], ["F", "8f", 0, 0.3198, 0.5653]], "relaxed_in": "r²SCAN", "starting_structure": "a calculated one, made by putting other elements into a structure from the Materials Project or the Crystallography Open Database and relaxing it with the learned potential PET-OMat"}, "ground_state": {"method": "r²SCAN", "program": "dft", "energy_above_hull_meV_per_atom": 4, "band_gap_eV": 5.03, "magnetic_order": "none"}, "notes_on_the_results": {"notes": ["The gap with spin–orbit coupling is HSE06's, less the 0.05 eV that the coupling takes from the gap in r²SCAN on this structure."], "on_the_method": {"known_error": "In our tests on 19 halides to which it gave over 6 eV, HSE06 was 2 eV narrower than the measured gap on average."}}, "run_times": {"this_property": ["HSE06 single point with band energies (8 atoms, 45 k-points, bands at 8 k-points): 10 s on 16 vCPUs (AMD EPYC).", "r²SCAN+SOC single point with band energies (8 atoms, 72 k-points, with a search for the band edges over many further k-points): 9 s on 16 vCPUs (AMD EPYC).", "Together these used 5.1 vCPU-minutes.", "Of these, the runs added for a study of the band edges with spin–orbit coupling (methods run: r²SCAN+SOC) used 2.4 vCPU-minutes.", "A calculation may also rest on runs that weren't added for it."]}}